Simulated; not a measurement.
{"material": "amorphous Hf₀.₅Y₀.₅O₁.₀₇N₀.₄₆ on GaN", "family": "amorphous insulators on GaN and silicon carbide", "design": {"channel": "GaN", "host": "Y", "guest": "Hf", "share": 0.5, "nitrogen": 0.3}, "what": "one periodic stack of amorphous Hf₀.₅Y₀.₅O₁.₀₇N₀.₄₆ and GaN(0001), with two interfaces", "formula": "Ga120Hf21Y21H18N141O51", "method": "Quenched from the melt with the learned potential PET-MAD, and partly relaxed in r²SCAN with the channel's inner planes held. The barriers use this stack's line-up, HSE06 edges for the channel, and dielectric-dependent PBE0 edges for the vibrating glass. The channel is two mirrored halves, whose backs are capped with hydrogen and face each other across a gap.", "check_against_measurements": {"summary": "Barriers for holes were compared with 18 photoemission values from three groups, mostly of simple oxides on GaN. A change of insulator within one group's values was 0.63 eV off, against 1.03 eV for predicting no change, but among the metal oxides alone it was hardly better than predicting no change. Barriers for electrons failed the same check (1.6 eV off, no better than no change), and oxynitrides, the interface's own dipole and the other properties are unchecked.", "properties": {"barrier for holes": {"bar": "missed, with an error in a change of 0.63 eV, where 0.5 was allowed and predicting no change gives 1.03", "least_change_taken_as_resolved": "0.65 eV"}}, "failed": {"barrier for electrons": "an error in a change of 1.63 eV, against a bar of 0.50 and 1.60 for predicting no change"}}, "known_limit": "Against 12 measured cases on GaN and SiC, ten of this method's conduction edges were within about 0.8 eV, as often high as low. MgO's was about 3 eV too low, and that of an oxide of Al and Ti 1.5 eV too high. So a change in the barrier for electrons between insulators was no better than predicting none.", "caveats": ["By our own rule, a cell is partly crystallised if its cations' strongest Bragg peak is over half a perfect crystal's. Glassy ones have 0.15 to 0.4 of it, and some lie between.", "The hybrid's gaps of these glasses can miss those of real films by about 2 eV either way. Silica's is 9.9 eV against a measured 8.9 (Afanas'ev and Stesmans, 2000), and MgO's barriers on GaN are 2.3 eV for holes and 0.1 for electrons, against a measured 1.2 and 2.8 (Supardan and colleagues, 2019)."], "against_photoemission": "This very pair wasn't compared. In the check's HfO₂ on GaN, the barrier for holes is 0.31 eV above the median of 2 series of measurements (whose values span 1.3 eV). Nitrogen moves the valence edge, and this design may miss by another amount.", "quench_ps": 13.8, "partly_crystallised": false, "strongest_bragg_peak_of_the_cations": 0.381, "barriers_ev": {"electrons": 1.422, "holes": -0.4}, "r2scan_gap_at_one_k_point_ev": 1.47, "largest_force_left_ev_angstrom": 0.357, "structure_from_learned_potential": {"lattice_angstrom": [[9.567, 5.524, 0.0], [-9.567, 5.524, 0.0], [0.0, 0.0, 46.238]], "sites_fractional": [["Ga", 0.0064, 0.5059, 0.6045], ["Ga", 0.173, 0.8402, 0.6054], ["Ga", 0.0005, 0.0021, 0.5997], ["Ga", 0.1746, 0.3406, 0.6116], ["Ga", 0.3377, 0.6727, 0.6085], ["Ga", 0.3372, 0.1689, 0.6103], ["Ga", 0.5053, 0.5149, 0.6086], ["Ga", 0.6719, 0.8436, 0.6112], ["Ga", 0.5041, 0.0058, 0.6052], ["Ga", 0.6726, 0.3375, 0.5974], ["Ga", 0.8243, 0.6617, 0.61], ["Ga", 0.8397, 0.1751, 0.6035], ["N", 0.1735, 0.6736, 0.5924], ["N", 0.3376, 0.0086, 0.5925], ["N", 0.1712, 0.1715, 0.5949], ["N", 0.3355, 0.5046, 0.5944], ["N", 0.5048, 0.8374, 0.5937], ["N", 0.5041, 0.3412, 0.595], ["N", 0.6697, 0.6764, 0.5935], ["N", 0.8354, 0.005, 0.5921], ["N", 0.6689, 0.1693, 0.5906], ["N", 0.8383, 0.5061, 0.5917], ["N", 0.9977, 0.8314, 0.5942], ["N", 0.011, 0.3402, 0.5923], ["Ga", 0.169, 0.6678, 0.5504], ["Ga", 0.334, 0.0016, 0.5505], ["Ga", 0.1691, 0.1698, 0.5509], ["Ga", 0.3331, 0.5008, 0.5517], ["Ga", 0.5008, 0.8326, 0.5514], ["Ga", 0.4979, 0.3345, 0.5505], ["Ga", 0.6671, 0.6684, 0.5516], ["Ga", 0.831, 0.9989, 0.5497], ["Ga", 0.6663, 0.1649, 0.5485], ["Ga", 0.8363, 0.5033, 0.5493], ["Ga", 0.9991, 0.831, 0.5504], ["Ga", 0.0029, 0.3346, 0.5505], ["N", 0.0, 0.5, 0.5368], ["N", 0.1667, 0.8333, 0.5368], ["N", 0.0, 0.0, 0.5368], ["N", 0.1667, 0.3333, 0.5368], ["N", 0.3333, 0.6667, 0.5368], ["N", 0.3333, 0.1667, 0.5368], ["N", 0.5, 0.5, 0.5368], ["N", 0.6667, 0.8333, 0.5368], ["N", 0.5, 0.0, 0.5368], ["N", 0.6667, 0.3333, 0.5368], ["N", 0.8333, 0.6667, 0.5368], ["N", 0.8333, 0.1667, 0.5368], ["Ga", 0.0, 0.5, 0.4945], ["Ga", 0.1667, 0.8333, 0.4945], ["Ga", 0.0, 0.0, 0.4945], ["Ga", 0.1667, 0.3333, 0.4945], ["Ga", 0.3333, 0.6667, 0.4945], ["Ga", 0.3333, 0.1667, 0.4945], ["Ga", 0.5, 0.5, 0.4945], ["Ga", 0.6667, 0.8333, 0.4945], ["Ga", 0.5, 0.0, 0.4945], ["Ga", 0.6667, 0.3333, 0.4945], ["Ga", 0.8333, 0.6667, 0.4945], ["Ga", 0.8333, 0.1667, 0.4945], ["N", 0.1667, 0.6667, 0.4806], ["N", 0.3333, 1.0, 0.4806], ["N", 0.1667, 0.1667, 0.4806], ["N", 0.3333, 0.5, 0.4806], ["N", 0.5, 0.8333, 0.4806], ["N", 0.5, 0.3333, 0.4806], ["N", 0.6667, 0.6667, 0.4806], ["N", 0.8333, 1.0, 0.4806], ["N", 0.6667, 0.1667, 0.4806], ["N", 0.8333, 0.5, 0.4806], ["N", 0.0, 0.8333, 0.4806], ["N", 1.0, 0.3333, 0.4806], ["Ga", 0.1667, 0.6667, 0.4383], ["Ga", 0.3333, 1.0, 0.4383], ["Ga", 0.1667, 0.1667, 0.4383], ["Ga", 0.3333, 0.5, 0.4383], ["Ga", 0.5, 0.8333, 0.4383], ["Ga", 0.5, 0.3333, 0.4383], ["Ga", 0.6667, 0.6667, 0.4383], ["Ga", 0.8333, 1.0, 0.4383], ["Ga", 0.6667, 0.1667, 0.4383], ["Ga", 0.8333, 0.5, 0.4383], ["Ga", 0.0, 0.8333, 0.4383], ["Ga", 1.0, 0.3333, 0.4383], ["N", 0.0, 0.5, 0.4245], ["N", 0.1667, 0.8333, 0.4245], ["N", 0.0, 0.0, 0.4245], ["N", 0.1667, 0.3333, 0.4245], ["N", 0.3333, 0.6667, 0.4245], ["N", 0.3333, 0.1667, 0.4245], ["N", 0.5, 0.5, 0.4245], ["N", 0.6667, 0.8333, 0.4245], ["N", 0.5, 0.0, 0.4245], ["N", 0.6667, 0.3333, 0.4245], ["N", 0.8333, 0.6667, 0.4245], ["N", 0.8333, 0.1667, 0.4245], ["Ga", 0.0, 0.5, 0.3821], ["Ga", 0.1667, 0.8333, 0.3821], ["Ga", 0.0, 0.0, 0.3821], ["Ga", 0.1667, 0.3333, 0.3821], ["Ga", 0.3333, 0.6667, 0.3821], ["Ga", 0.3333, 0.1667, 0.3821], ["Ga", 0.5, 0.5, 0.3821], ["Ga", 0.6667, 0.8333, 0.3821], ["Ga", 0.5, 0.0, 0.3821], ["Ga", 0.6667, 0.3333, 0.3821], ["Ga", 0.8333, 0.6667, 0.3821], ["Ga", 0.8333, 0.1667, 0.3821], ["N", 0.1667, 0.6667, 0.3683], ["N", 0.3333, 1.0, 0.3683], ["N", 0.1667, 0.1667, 0.3683], ["N", 0.3333, 0.5, 0.3683], ["N", 0.5, 0.8333, 0.3683], ["N", 0.5, 0.3333, 0.3683], ["N", 0.6667, 0.6667, 0.3683], ["N", 0.8333, 1.0, 0.3683], ["N", 0.6667, 0.1667, 0.3683], ["N", 0.8333, 0.5, 0.3683], ["N", 0.0, 0.8333, 0.3683], ["N", 1.0, 0.3333, 0.3683], ["H", 0.3333, 1.0, 0.3462], ["H", 0.1667, 0.1667, 0.3462], ["H", 0.3333, 0.5, 0.3462], ["H", 0.5, 0.8333, 0.3462], ["H", 0.6667, 0.6667, 0.3462], ["H", 0.6667, 0.1667, 0.3462], ["H", 0.8333, 0.5, 0.3462], ["H", 0.0, 0.8333, 0.3462], ["H", 1.0, 0.3333, 0.3462], ["Ga", 0.9955, 0.4944, 0.0074], ["Ga", 0.1616, 0.831, 0.9999], ["Ga", 0.9948, 0.9958, 0.9997], ["Ga", 0.1589, 0.3296, 0.9987], ["Ga", 0.3308, 0.6617, 1.0], ["Ga", 0.3245, 0.1593, 0.0008], ["Ga", 0.488, 0.491, 0.0023], ["Ga", 0.6625, 0.8344, 0.0012], ["Ga", 0.4954, 0.9974, 0.9997], ["Ga", 0.6584, 0.3265, 0.9989], ["Ga", 0.8301, 0.663, 0.0006], ["Ga", 0.8263, 0.1656, 0.9982], ["N", 0.1634, 0.6638, 0.0132], ["N", 0.3288, 0.9949, 0.014], ["N", 0.1604, 0.1638, 0.0134], ["N", 0.3251, 0.4954, 0.0147], ["N", 0.4941, 0.8311, 0.014], ["N", 0.4943, 0.3272, 0.0142], ["N", 0.6604, 0.6625, 0.013], ["N", 0.8299, 0.0001, 0.0139], ["N", 0.66, 0.1634, 0.0137], ["N", 0.8264, 0.4934, 0.0135], ["N", 0.9954, 0.8294, 0.0142], ["N", 0.9923, 0.3269, 0.0147], ["Ga", 0.1681, 0.6682, 0.0567], ["Ga", 0.3336, 0.9998, 0.0562], ["Ga", 0.1659, 0.1665, 0.0559], ["Ga", 0.3318, 0.4992, 0.0565], ["Ga", 0.4996, 0.8337, 0.0562], ["Ga", 0.4995, 0.3321, 0.0564], ["Ga", 0.6659, 0.6666, 0.0561], ["Ga", 0.8334, 0.0006, 0.056], ["Ga", 0.666, 0.166, 0.0558], ["Ga", 0.8307, 0.4989, 0.0569], ["Ga", 0.9998, 0.8336, 0.0563], ["Ga", 0.9992, 0.3304, 0.057], ["N", 0.0, 0.5, 0.07], ["N", 0.1667, 0.8333, 0.07], ["N", 0.0, 0.0, 0.07], ["N", 0.1667, 0.3333, 0.07], ["N", 0.3333, 0.6667, 0.07], ["N", 0.3333, 0.1667, 0.07], ["N", 0.5, 0.5, 0.07], ["N", 0.6667, 0.8333, 0.07], ["N", 0.5, 0.0, 0.07], ["N", 0.6667, 0.3333, 0.07], ["N", 0.8333, 0.6667, 0.07], ["N", 0.8333, 0.1667, 0.07], ["Ga", 0.0, 0.5, 0.1123], ["Ga", 0.1667, 0.8333, 0.1123], ["Ga", 0.0, 0.0, 0.1123], ["Ga", 0.1667, 0.3333, 0.1123], ["Ga", 0.3333, 0.6667, 0.1123], ["Ga", 0.3333, 0.1667, 0.1123], ["Ga", 0.5, 0.5, 0.1123], ["Ga", 0.6667, 0.8333, 0.1123], ["Ga", 0.5, 0.0, 0.1123], ["Ga", 0.6667, 0.3333, 0.1123], ["Ga", 0.8333, 0.6667, 0.1123], ["Ga", 0.8333, 0.1667, 0.1123], ["N", 0.1667, 0.6667, 0.1262], ["N", 0.3333, 1.0, 0.1262], ["N", 0.1667, 0.1667, 0.1262], ["N", 0.3333, 0.5, 0.1262], ["N", 0.5, 0.8333, 0.1262], ["N", 0.5, 0.3333, 0.1262], ["N", 0.6667, 0.6667, 0.1262], ["N", 0.8333, 1.0, 0.1262], ["N", 0.6667, 0.1667, 0.1262], ["N", 0.8333, 0.5, 0.1262], ["N", 0.0, 0.8333, 0.1262], ["N", 1.0, 0.3333, 0.1262], ["Ga", 0.1667, 0.6667, 0.1685], ["Ga", 0.3333, 1.0, 0.1685], ["Ga", 0.1667, 0.1667, 0.1685], ["Ga", 0.3333, 0.5, 0.1685], ["Ga", 0.5, 0.8333, 0.1685], ["Ga", 0.5, 0.3333, 0.1685], ["Ga", 0.6667, 0.6667, 0.1685], ["Ga", 0.8333, 1.0, 0.1685], ["Ga", 0.6667, 0.1667, 0.1685], ["Ga", 0.8333, 0.5, 0.1685], ["Ga", 0.0, 0.8333, 0.1685], ["Ga", 1.0, 0.3333, 0.1685], ["N", 0.0, 0.5, 0.1824], ["N", 0.1667, 0.8333, 0.1824], ["N", 0.0, 0.0, 0.1824], ["N", 0.1667, 0.3333, 0.1824], ["N", 0.3333, 0.6667, 0.1824], ["N", 0.3333, 0.1667, 0.1824], ["N", 0.5, 0.5, 0.1824], ["N", 0.6667, 0.8333, 0.1824], ["N", 0.5, 0.0, 0.1824], ["N", 0.6667, 0.3333, 0.1824], ["N", 0.8333, 0.6667, 0.1824], ["N", 0.8333, 0.1667, 0.1824], ["Ga", 0.0, 0.5, 0.2247], ["Ga", 0.1667, 0.8333, 0.2247], ["Ga", 0.0, 0.0, 0.2247], ["Ga", 0.1667, 0.3333, 0.2247], ["Ga", 0.3333, 0.6667, 0.2247], ["Ga", 0.3333, 0.1667, 0.2247], ["Ga", 0.5, 0.5, 0.2247], ["Ga", 0.6667, 0.8333, 0.2247], ["Ga", 0.5, 0.0, 0.2247], ["Ga", 0.6667, 0.3333, 0.2247], ["Ga", 0.8333, 0.6667, 0.2247], ["Ga", 0.8333, 0.1667, 0.2247], ["N", 0.1667, 0.6667, 0.2385], ["N", 0.3333, 1.0, 0.2385], ["N", 0.1667, 0.1667, 0.2385], ["N", 0.3333, 0.5, 0.2385], ["N", 0.5, 0.8333, 0.2385], ["N", 0.5, 0.3333, 0.2385], ["N", 0.6667, 0.6667, 0.2385], ["N", 0.8333, 1.0, 0.2385], ["N", 0.6667, 0.1667, 0.2385], ["N", 0.8333, 0.5, 0.2385], ["N", 0.0, 0.8333, 0.2385], ["N", 1.0, 0.3333, 0.2385], ["H", 0.3333, 1.0, 0.2606], ["H", 0.1667, 0.1667, 0.2606], ["H", 0.3333, 0.5, 0.2606], ["H", 0.5, 0.8333, 0.2606], ["H", 0.6667, 0.6667, 0.2606], ["H", 0.6667, 0.1667, 0.2606], ["H", 0.8333, 0.5, 0.2606], ["H", 0.0, 0.8333, 0.2606], ["H", 1.0, 0.3333, 0.2606], ["O", 0.4614, 0.4425, 0.7618], ["Y", 0.1815, 0.7101, 0.8739], ["Hf", 0.9977, 0.3447, 0.6655], ["O", 0.6018, 0.3649, 0.8507], ["Y", 0.6988, 0.0628, 0.6757], ["O", 0.3218, 0.6311, 0.7215], ["O", 0.6328, 0.31, 0.9585], ["O", 0.6667, 0.8431, 0.8356], ["O", 0.7183, 0.2984, 0.6815], ["O", 0.9681, 0.1487, 0.9073], ["O", 0.051, 0.1923, 0.8532], ["O", 0.206, 0.2831, 0.7305], ["O", 0.5096, 0.5271, 0.6486], ["N", 0.4549, 0.4992, 0.8224], ["N", 0.7947, 0.6249, 0.6501], ["N", 0.9901, 0.013, 0.7982], ["Y", 0.9844, 0.7957, 0.931], ["N", 0.2421, 0.0671, 0.7216], ["Hf", 0.4621, 0.3095, 0.9366], ["O", 0.8152, 0.8301, 0.9138], ["Y", 0.5305, 0.8049, 0.7343], ["O", 0.01, 0.5148, 0.6439], ["O", 0.9837, 0.6614, 0.8932], ["Y", 0.6767, 0.8206, 0.8804], ["Hf", 0.3572, 0.8599, 0.6677], ["Y", 0.9562, 0.3064, 0.8771], ["N", 0.3313, 0.8296, 0.9086], ["Hf", 0.1304, 0.6225, 0.7293], ["Hf", 0.5288, 0.1753, 0.8691], ["O", 0.3229, 0.1459, 0.9606], ["N", 0.0266, 0.4436, 0.7047], ["Hf", 0.6481, 0.6603, 0.817], ["O", 0.3203, 0.3385, 0.909], ["O", 0.7379, 0.0202, 0.7396], ["Y", 0.6466, 0.6482, 0.9415], ["O", 0.6568, 0.2457, 0.7972], ["Hf", 0.6788, 0.6018, 0.7524], ["O", 0.6851, 0.6367, 0.8613], ["Y", 0.8736, 0.4381, 0.7932], ["O", 0.5202, 0.1759, 0.7392], ["Hf", 0.1464, 0.1401, 0.7687], ["N", 0.744, 0.2788, 0.8916], ["O", 0.3355, 0.1954, 0.8588], ["Y", 0.3125, 0.5053, 0.7864], ["Hf", 0.0342, 0.8624, 0.7263], ["N", 0.4432, 0.0121, 0.8424], ["Y", 0.252, 0.0254, 0.826], ["O", 0.3959, 0.3502, 0.6938], ["Hf", 0.6557, 0.1352, 0.7634], ["O", 0.965, 0.8732, 0.6859], ["O", 0.7647, 0.0671, 0.7947], ["Y", 0.4619, 0.4434, 0.8683], ["O", 0.469, 0.4695, 0.962], ["O", 0.9253, 0.339, 0.8302], ["O", 0.9416, 0.1659, 0.69], ["O", 0.1437, 0.5008, 0.8895], ["Hf", 0.231, 0.7578, 0.7909], ["O", 0.9859, 0.0274, 0.7387], ["N", 0.627, 0.7421, 0.7749], ["O", 0.486, 0.9905, 0.958], ["Y", 0.1523, 0.1471, 0.8896], ["Hf", 0.7538, 0.7578, 0.674], ["O", 0.1415, 0.3497, 0.9609], ["Hf", 0.8096, 0.4185, 0.716], ["O", 0.8673, 0.7809, 0.7528], ["N", 0.3211, 0.1539, 0.7857], ["O", 0.1889, 0.8477, 0.645], ["O", 0.3481, 0.6896, 0.65], ["Hf", 0.8246, 0.9327, 0.769], ["N", 0.8285, 0.3179, 0.7507], ["Y", 0.3602, 0.5286, 0.6802], ["O", 0.9743, 0.9765, 0.9602], ["Hf", 0.845, 0.0226, 0.9383], ["O", 0.3467, 0.6667, 0.9601], ["N", 0.8065, 0.1638, 0.9581], ["N", 0.1769, 0.3505, 0.6531], ["O", 0.498, 0.6728, 0.9084], ["Y", 0.9874, 0.255, 0.7339], ["Hf", 0.6671, 0.1782, 0.9309], ["Y", 0.5614, 0.3683, 0.6661], ["O", 0.6216, 0.6909, 0.7087], ["O", 0.6562, 0.8387, 0.9606], ["Hf", 0.3605, 0.9724, 0.7325], ["O", 0.8247, 0.6494, 0.961], ["Hf", 0.411, 0.2839, 0.7333], ["O", 0.1607, 0.8384, 0.9603], ["Y", 0.2575, 0.486, 0.929], ["O", 0.353, 0.7001, 0.8116], ["N", 0.4869, 0.9408, 0.7029], ["Y", 0.7741, 0.5026, 0.8815], ["Y", 0.5191, 0.3374, 0.8032], ["O", 0.6591, 0.98, 0.9121], ["O", 0.1477, 0.7869, 0.8271], ["N", 0.7256, 0.5464, 0.7922], ["Y", 0.1706, 0.1637, 0.6848], ["O", 0.2037, 0.8025, 0.7003], ["N", 0.1163, 0.5693, 0.7728], ["Y", 0.5404, 0.916, 0.8147], ["O", 0.633, 0.4388, 0.7218], ["O", 0.8324, 0.2041, 0.6415], ["Hf", 0.9666, 0.1808, 0.8143], ["O", 0.5126, 0.0144, 0.6449], ["Y", 0.0053, 0.6812, 0.6691], ["Hf", 0.3103, 0.9773, 0.9316], ["O", 0.3546, 0.1896, 0.6494], ["N", 0.9403, 0.6327, 0.7179], ["O", 0.6084, 0.4735, 0.9103], ["N", 0.1104, 0.295, 0.7847], ["O", 0.1554, 0.9675, 0.9063], ["N", 0.4691, 0.1549, 0.9119], ["Hf", 0.4773, 0.8245, 0.9332], ["N", 0.4464, 0.9198, 0.7691], ["O", 0.1686, 0.8269, 0.754], ["N", 0.7051, 0.8788, 0.651]]}, "structure_after_r2scan": {"lattice_angstrom": [[9.567, 5.524, 0.0], [-9.567, 5.524, 0.0], [0.0, 0.0, 46.238]], "sites_fractional": [["Ga", 0.0005, 0.5017, 0.6053], ["Ga", 0.1727, 0.8361, 0.6061], ["Ga", 0.9995, 0.9994, 0.6009], ["Ga", 0.1662, 0.3342, 0.6121], ["Ga", 0.3345, 0.6683, 0.6075], ["Ga", 0.347, 0.1724, 0.6083], ["Ga", 0.5005, 0.5091, 0.6073], ["Ga", 0.669, 0.8405, 0.6119], ["Ga", 0.4982, 0.9983, 0.6078], ["Ga", 0.6597, 0.3287, 0.6001], ["Ga", 0.8184, 0.6581, 0.6103], ["Ga", 0.8336, 0.1704, 0.6045], ["N", 0.1681, 0.668, 0.5922], ["N", 0.3356, 0.0027, 0.5924], ["N", 0.1721, 0.1681, 0.5956], ["N", 0.3289, 0.4981, 0.594], ["N", 0.5028, 0.8343, 0.5935], ["N", 0.5014, 0.3439, 0.5912], ["N", 0.6666, 0.6747, 0.5935], ["N", 0.8344, 0.0029, 0.5926], ["N", 0.662, 0.1636, 0.5918], ["N", 0.8297, 0.4986, 0.5929], ["N", 0.9964, 0.8281, 0.5948], ["N", 0.004, 0.3356, 0.5927], ["Ga", 0.1681, 0.667, 0.5506], ["Ga", 0.3343, 0.0006, 0.5509], ["Ga", 0.1694, 0.1696, 0.5515], ["Ga", 0.3322, 0.4996, 0.5518], ["Ga", 0.5009, 0.8329, 0.5517], ["Ga", 0.499, 0.3355, 0.5496], ["Ga", 0.6665, 0.6683, 0.5518], ["Ga", 0.831, 0.9989, 0.5503], ["Ga", 0.6653, 0.1646, 0.5497], ["Ga", 0.8342, 0.5015, 0.5503], ["Ga", 0.9992, 0.8305, 0.551], ["Ga", 0.002, 0.3342, 0.551], ["N", 0.0, 0.5, 0.5368], ["N", 0.1667, 0.8333, 0.5368], ["N", 0.0, 0.0, 0.5368], ["N", 0.1667, 0.3333, 0.5368], ["N", 0.3333, 0.6667, 0.5368], ["N", 0.3333, 0.1667, 0.5368], ["N", 0.5, 0.5, 0.5368], ["N", 0.6667, 0.8333, 0.5368], ["N", 0.5, 0.0, 0.5368], ["N", 0.6667, 0.3333, 0.5368], ["N", 0.8333, 0.6667, 0.5368], ["N", 0.8333, 0.1667, 0.5368], ["Ga", 0.0, 0.5, 0.4945], ["Ga", 0.1667, 0.8333, 0.4945], ["Ga", 0.0, 0.0, 0.4945], ["Ga", 0.1667, 0.3333, 0.4945], ["Ga", 0.3333, 0.6667, 0.4945], ["Ga", 0.3333, 0.1667, 0.4945], ["Ga", 0.5, 0.5, 0.4945], ["Ga", 0.6667, 0.8333, 0.4945], ["Ga", 0.5, 0.0, 0.4945], ["Ga", 0.6667, 0.3333, 0.4945], ["Ga", 0.8333, 0.6667, 0.4945], ["Ga", 0.8333, 0.1667, 0.4945], ["N", 0.1667, 0.6667, 0.4806], ["N", 0.3333, 1.0, 0.4806], ["N", 0.1667, 0.1667, 0.4806], ["N", 0.3333, 0.5, 0.4806], ["N", 0.5, 0.8333, 0.4806], ["N", 0.5, 0.3333, 0.4806], ["N", 0.6667, 0.6667, 0.4806], ["N", 0.8333, 1.0, 0.4806], ["N", 0.6667, 0.1667, 0.4806], ["N", 0.8333, 0.5, 0.4806], ["N", 0.0, 0.8333, 0.4806], ["N", 1.0, 0.3333, 0.4806], ["Ga", 0.1667, 0.6667, 0.4383], ["Ga", 0.3333, 1.0, 0.4383], ["Ga", 0.1667, 0.1667, 0.4383], ["Ga", 0.3333, 0.5, 0.4383], ["Ga", 0.5, 0.8333, 0.4383], ["Ga", 0.5, 0.3333, 0.4383], ["Ga", 0.6667, 0.6667, 0.4383], ["Ga", 0.8333, 1.0, 0.4383], ["Ga", 0.6667, 0.1667, 0.4383], ["Ga", 0.8333, 0.5, 0.4383], ["Ga", 0.0, 0.8333, 0.4383], ["Ga", 1.0, 0.3333, 0.4383], ["N", 0.0, 0.5, 0.4245], ["N", 0.1667, 0.8333, 0.4245], ["N", 0.0, 0.0, 0.4245], ["N", 0.1667, 0.3333, 0.4245], ["N", 0.3333, 0.6667, 0.4245], ["N", 0.3333, 0.1667, 0.4245], ["N", 0.5, 0.5, 0.4245], ["N", 0.6667, 0.8333, 0.4245], ["N", 0.5, 0.0, 0.4245], ["N", 0.6667, 0.3333, 0.4245], ["N", 0.8333, 0.6667, 0.4245], ["N", 0.8333, 0.1667, 0.4245], ["Ga", 0.0, 0.5, 0.3821], ["Ga", 0.1667, 0.8333, 0.3821], ["Ga", 0.0, 0.0, 0.3821], ["Ga", 0.1667, 0.3333, 0.3821], ["Ga", 0.3333, 0.6667, 0.3821], ["Ga", 0.3333, 0.1667, 0.3821], ["Ga", 0.5, 0.5, 0.3821], ["Ga", 0.6667, 0.8333, 0.3821], ["Ga", 0.5, 0.0, 0.3821], ["Ga", 0.6667, 0.3333, 0.3821], ["Ga", 0.8333, 0.6667, 0.3821], ["Ga", 0.8333, 0.1667, 0.3821], ["N", 0.1667, 0.6667, 0.3683], ["N", 0.3333, 1.0, 0.3683], ["N", 0.1667, 0.1667, 0.3683], ["N", 0.3333, 0.5, 0.3683], ["N", 0.5, 0.8333, 0.3683], ["N", 0.5, 0.3333, 0.3683], ["N", 0.6667, 0.6667, 0.3683], ["N", 0.8333, 1.0, 0.3683], ["N", 0.6667, 0.1667, 0.3683], ["N", 0.8333, 0.5, 0.3683], ["N", 0.0, 0.8333, 0.3683], ["N", 1.0, 0.3333, 0.3683], ["H", 0.3333, 1.0, 0.3462], ["H", 0.1667, 0.1667, 0.3462], ["H", 0.3333, 0.5, 0.3462], ["H", 0.5, 0.8333, 0.3462], ["H", 0.6667, 0.6667, 0.3462], ["H", 0.6667, 0.1667, 0.3462], ["H", 0.8333, 0.5, 0.3462], ["H", 0.0, 0.8333, 0.3462], ["H", 1.0, 0.3333, 0.3462], ["Ga", 0.999, 0.4954, 0.0065], ["Ga", 0.165, 0.8333, 0.9995], ["Ga", 0.9987, 0.9974, 0.9998], ["Ga", 0.163, 0.3324, 0.9987], ["Ga", 0.3356, 0.6631, 0.9996], ["Ga", 0.3286, 0.1613, 0.0001], ["Ga", 0.4926, 0.4929, 0.0017], ["Ga", 0.6666, 0.8358, 0.0009], ["Ga", 0.4986, 0.9984, 0.9994], ["Ga", 0.662, 0.3275, 0.9988], ["Ga", 0.835, 0.6654, 0.0001], ["Ga", 0.8293, 0.1659, 0.9982], ["N", 0.1671, 0.6652, 0.0128], ["N", 0.3321, 0.9966, 0.0139], ["N", 0.1647, 0.1661, 0.0133], ["N", 0.3299, 0.4973, 0.0148], ["N", 0.4982, 0.8327, 0.014], ["N", 0.4978, 0.3286, 0.0141], ["N", 0.6647, 0.664, 0.013], ["N", 0.8333, 0.0008, 0.0141], ["N", 0.6626, 0.1642, 0.0138], ["N", 0.8301, 0.4951, 0.0134], ["N", 0.9993, 0.8309, 0.0143], ["N", 0.9957, 0.3285, 0.0148], ["Ga", 0.1686, 0.6683, 0.0563], ["Ga", 0.3339, 0.0, 0.0559], ["Ga", 0.1664, 0.1668, 0.0556], ["Ga", 0.3325, 0.4995, 0.0563], ["Ga", 0.5001, 0.8339, 0.056], ["Ga", 0.4996, 0.3322, 0.0561], ["Ga", 0.6663, 0.6667, 0.0557], ["Ga", 0.8337, 0.0006, 0.0558], ["Ga", 0.6662, 0.1661, 0.0557], ["Ga", 0.8311, 0.499, 0.0565], ["Ga", 0.0002, 0.8337, 0.0561], ["Ga", 0.9994, 0.3306, 0.0567], ["N", 0.0, 0.5, 0.07], ["N", 0.1667, 0.8333, 0.07], ["N", 0.0, 0.0, 0.07], ["N", 0.1667, 0.3333, 0.07], ["N", 0.3333, 0.6667, 0.07], ["N", 0.3333, 0.1667, 0.07], ["N", 0.5, 0.5, 0.07], ["N", 0.6667, 0.8333, 0.07], ["N", 0.5, 0.0, 0.07], ["N", 0.6667, 0.3333, 0.07], ["N", 0.8333, 0.6667, 0.07], ["N", 0.8333, 0.1667, 0.07], ["Ga", 0.0, 0.5, 0.1123], ["Ga", 0.1667, 0.8333, 0.1123], ["Ga", 0.0, 0.0, 0.1123], ["Ga", 0.1667, 0.3333, 0.1123], ["Ga", 0.3333, 0.6667, 0.1123], ["Ga", 0.3333, 0.1667, 0.1123], ["Ga", 0.5, 0.5, 0.1123], ["Ga", 0.6667, 0.8333, 0.1123], ["Ga", 0.5, 0.0, 0.1123], ["Ga", 0.6667, 0.3333, 0.1123], ["Ga", 0.8333, 0.6667, 0.1123], ["Ga", 0.8333, 0.1667, 0.1123], ["N", 0.1667, 0.6667, 0.1262], ["N", 0.3333, 1.0, 0.1262], ["N", 0.1667, 0.1667, 0.1262], ["N", 0.3333, 0.5, 0.1262], ["N", 0.5, 0.8333, 0.1262], ["N", 0.5, 0.3333, 0.1262], ["N", 0.6667, 0.6667, 0.1262], ["N", 0.8333, 1.0, 0.1262], ["N", 0.6667, 0.1667, 0.1262], ["N", 0.8333, 0.5, 0.1262], ["N", 0.0, 0.8333, 0.1262], ["N", 1.0, 0.3333, 0.1262], ["Ga", 0.1667, 0.6667, 0.1685], ["Ga", 0.3333, 1.0, 0.1685], ["Ga", 0.1667, 0.1667, 0.1685], ["Ga", 0.3333, 0.5, 0.1685], ["Ga", 0.5, 0.8333, 0.1685], ["Ga", 0.5, 0.3333, 0.1685], ["Ga", 0.6667, 0.6667, 0.1685], ["Ga", 0.8333, 1.0, 0.1685], ["Ga", 0.6667, 0.1667, 0.1685], ["Ga", 0.8333, 0.5, 0.1685], ["Ga", 0.0, 0.8333, 0.1685], ["Ga", 1.0, 0.3333, 0.1685], ["N", 0.0, 0.5, 0.1824], ["N", 0.1667, 0.8333, 0.1824], ["N", 0.0, 0.0, 0.1824], ["N", 0.1667, 0.3333, 0.1824], ["N", 0.3333, 0.6667, 0.1824], ["N", 0.3333, 0.1667, 0.1824], ["N", 0.5, 0.5, 0.1824], ["N", 0.6667, 0.8333, 0.1824], ["N", 0.5, 0.0, 0.1824], ["N", 0.6667, 0.3333, 0.1824], ["N", 0.8333, 0.6667, 0.1824], ["N", 0.8333, 0.1667, 0.1824], ["Ga", 0.0, 0.5, 0.2247], ["Ga", 0.1667, 0.8333, 0.2247], ["Ga", 0.0, 0.0, 0.2247], ["Ga", 0.1667, 0.3333, 0.2247], ["Ga", 0.3333, 0.6667, 0.2247], ["Ga", 0.3333, 0.1667, 0.2247], ["Ga", 0.5, 0.5, 0.2247], ["Ga", 0.6667, 0.8333, 0.2247], ["Ga", 0.5, 0.0, 0.2247], ["Ga", 0.6667, 0.3333, 0.2247], ["Ga", 0.8333, 0.6667, 0.2247], ["Ga", 0.8333, 0.1667, 0.2247], ["N", 0.1667, 0.6667, 0.2385], ["N", 0.3333, 1.0, 0.2385], ["N", 0.1667, 0.1667, 0.2385], ["N", 0.3333, 0.5, 0.2385], ["N", 0.5, 0.8333, 0.2385], ["N", 0.5, 0.3333, 0.2385], ["N", 0.6667, 0.6667, 0.2385], ["N", 0.8333, 1.0, 0.2385], ["N", 0.6667, 0.1667, 0.2385], ["N", 0.8333, 0.5, 0.2385], ["N", 0.0, 0.8333, 0.2385], ["N", 1.0, 0.3333, 0.2385], ["H", 0.3333, 1.0, 0.2606], ["H", 0.1667, 0.1667, 0.2606], ["H", 0.3333, 0.5, 0.2606], ["H", 0.5, 0.8333, 0.2606], ["H", 0.6667, 0.6667, 0.2606], ["H", 0.6667, 0.1667, 0.2606], ["H", 0.8333, 0.5, 0.2606], ["H", 0.0, 0.8333, 0.2606], ["H", 1.0, 0.3333, 0.2606], ["O", 0.4439, 0.4247, 0.7625], ["Y", 0.2012, 0.7098, 0.8714], ["Hf", 0.9772, 0.3369, 0.6671], ["O", 0.6157, 0.3645, 0.8494], ["Y", 0.685, 0.0571, 0.6784], ["O", 0.3147, 0.6611, 0.7052], ["O", 0.6424, 0.3125, 0.9586], ["O", 0.6664, 0.8413, 0.8351], ["O", 0.7289, 0.2989, 0.6831], ["O", 0.9875, 0.1614, 0.9093], ["O", 0.0357, 0.1662, 0.8538], ["O", 0.2016, 0.2897, 0.7311], ["O", 0.5006, 0.5148, 0.647], ["N", 0.4578, 0.4952, 0.8241], ["N", 0.7891, 0.628, 0.6507], ["N", 0.9688, 0.9945, 0.797], ["Y", 0.9941, 0.7926, 0.9288], ["N", 0.2214, 0.0623, 0.7268], ["Hf", 0.474, 0.3123, 0.9363], ["O", 0.8279, 0.8353, 0.9134], ["Y", 0.5066, 0.7899, 0.7341], ["O", 0.9983, 0.5096, 0.6449], ["O", 0.9979, 0.6608, 0.8918], ["Y", 0.6892, 0.8245, 0.8795], ["Hf", 0.3464, 0.8314, 0.6717], ["Y", 0.9641, 0.3047, 0.8774], ["N", 0.335, 0.8247, 0.9097], ["Hf", 0.1321, 0.6274, 0.726], ["Hf", 0.5304, 0.1725, 0.8686], ["O", 0.3328, 0.1502, 0.9604], ["N", 0.016, 0.4419, 0.7064], ["Hf", 0.6479, 0.6556, 0.8167], ["O", 0.3335, 0.3433, 0.9091], ["O", 0.7074, 0.9982, 0.7388], ["Y", 0.6577, 0.6521, 0.9406], ["O", 0.6322, 0.221, 0.7988], ["Hf", 0.6561, 0.5883, 0.752], ["O", 0.6972, 0.6395, 0.8606], ["Y", 0.8321, 0.4102, 0.7977], ["O", 0.5011, 0.171, 0.7424], ["Hf", 0.1352, 0.1225, 0.7706], ["N", 0.7544, 0.2813, 0.892], ["O", 0.3496, 0.1986, 0.8593], ["Y", 0.3054, 0.4938, 0.7903], ["Hf", 0.0205, 0.849, 0.7277], ["N", 0.4326, 0.9946, 0.8458], ["Y", 0.2373, 0.0041, 0.83], ["O", 0.3744, 0.3219, 0.6905], ["Hf", 0.6413, 0.1231, 0.7625], ["O", 0.9607, 0.8799, 0.6867], ["O", 0.7522, 0.0591, 0.7933], ["Y", 0.4768, 0.4463, 0.8692], ["O", 0.4813, 0.4734, 0.9617], ["O", 0.9168, 0.3253, 0.8313], ["O", 0.9252, 0.1698, 0.6951], ["O", 0.1578, 0.4987, 0.8879], ["Hf", 0.2303, 0.7466, 0.7895], ["O", 0.9746, 0.0306, 0.7382], ["N", 0.6079, 0.7288, 0.7751], ["O", 0.491, 0.989, 0.9582], ["Y", 0.1623, 0.1522, 0.8897], ["Hf", 0.7473, 0.7563, 0.6757], ["O", 0.1512, 0.3611, 0.9612], ["Hf", 0.8071, 0.4176, 0.7179], ["O", 0.8394, 0.7718, 0.7486], ["N", 0.2971, 0.1277, 0.7916], ["O", 0.1918, 0.8359, 0.6454], ["O", 0.3389, 0.6708, 0.6475], ["Hf", 0.8069, 0.9248, 0.7668], ["N", 0.8159, 0.3142, 0.7538], ["Y", 0.3448, 0.5078, 0.6762], ["O", 0.9831, 0.9812, 0.9605], ["Hf", 0.8572, 0.0273, 0.9381], ["O", 0.3614, 0.6688, 0.9603], ["N", 0.8146, 0.1654, 0.9584], ["N", 0.1499, 0.3286, 0.6534], ["O", 0.5104, 0.6771, 0.9079], ["Y", 0.0018, 0.2847, 0.7398], ["Hf", 0.6769, 0.1804, 0.9304], ["Y", 0.5722, 0.3772, 0.6682], ["O", 0.5997, 0.6762, 0.7085], ["O", 0.6665, 0.8411, 0.9607], ["Hf", 0.3442, 0.9692, 0.7344], ["O", 0.8361, 0.6557, 0.9606], ["Hf", 0.392, 0.2774, 0.7309], ["O", 0.1659, 0.8414, 0.9601], ["Y", 0.2679, 0.4903, 0.9283], ["O", 0.3404, 0.6921, 0.8163], ["N", 0.4776, 0.9479, 0.7055], ["Y", 0.7871, 0.5024, 0.8803], ["Y", 0.4959, 0.3193, 0.8035], ["O", 0.6703, 0.9841, 0.912], ["O", 0.1382, 0.7699, 0.826], ["N", 0.7126, 0.5354, 0.7908], ["Y", 0.1087, 0.1366, 0.6929], ["O", 0.1923, 0.8174, 0.7012], ["N", 0.1646, 0.568, 0.766], ["Y", 0.5314, 0.9075, 0.8157], ["O", 0.6219, 0.4313, 0.7203], ["O", 0.8206, 0.1911, 0.6427], ["Hf", 0.9512, 0.1609, 0.815], ["O", 0.5014, 0.9788, 0.647], ["Y", 0.9992, 0.6847, 0.6684], ["Hf", 0.3178, 0.9769, 0.9311], ["O", 0.4404, 0.2069, 0.642], ["N", 0.9342, 0.6311, 0.7167], ["O", 0.6237, 0.4773, 0.9102], ["N", 0.1026, 0.2809, 0.7871], ["O", 0.1649, 0.9718, 0.9057], ["N", 0.4798, 0.1562, 0.912], ["Hf", 0.4876, 0.827, 0.9329], ["N", 0.4278, 0.904, 0.7701], ["O", 0.1484, 0.8103, 0.7554], ["N", 0.7048, 0.8747, 0.6518]]}, "definitions": "The barrier for holes is the channel's valence edge less the insulator's, and that for electrons is the insulator's conduction edge less the channel's. By our own rule, the glass's valence edge passes over one filled level for every 20 anions, which in oxides usually puts it 0.2 to 0.7 eV under the highest, and with nitrogen can put it further. Its conduction edge passes over up to as many empty levels that are spread over fewer than ten atoms.", "run_times": ["r²SCAN and HSE06 on the channel's crystal (4 atoms): 11 s on 16 vCPUs (Intel Xeon).", "melt, quench and vibrations of the glass with PET-MAD, 6 runs (101 atoms): 1,711 to 2,421 s each on 4 vCPUs (AMD EPYC).", "r²SCAN relaxation of the glass in the DFT code, 6 runs (101 atoms): 161 to 929 s each on 16 vCPUs (AMD EPYC, Intel Xeon).", "levels of the glass in the DFT code, once with HSE06 and twice with dielectric-dependent PBE0, 6 runs (101 atoms): 604 to 1,437 s each on 16 vCPUs (AMD EPYC, Intel Xeon).", "melt and quench of the insulator on the channel with PET-MAD, 10 runs (282 atoms): 1,095 to 2,235 s each on 16 vCPUs (AMD EPYC, Intel Xeon).", "r²SCAN relaxation of the stack in the DFT code, 10 runs (372 atoms): 443 to 841 s each on 16 vCPUs (AMD EPYC, Intel Xeon)."]}